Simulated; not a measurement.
{"series": "on α-cristobalite SiO₂(101) with 4.9 single silanols per nm²: first PdL₂ binds at O–H and loses L as HL; and in this step H₂ replaces the grafted group's L with H, releasing HL", "what_changes": "the ligand L", "about": "These values are gathered from the members' own records, and the series may have further members that aren't given here. A pair of members is compared in the methods that have both. The methods disagree on it if two put it in opposite orders, each by more than any stated margin, and it's otherwise too close to tell if one is within that margin. Signs are counted likewise. A percentage is null where the mean size is within the margin. Agreement between methods doesn't show that they're right.", "quantities": [{"quantity": "the barrier from the lowest earlier minimum on the surface to the saddle, in eV", "methods_and_checks": [{"for": ["acac"], "about": "Plane-wave PAW DFT on slabs in VASP 6.6.1, with no zero-point terms. A learned potential proposed the structures, r²SCAN+rVV10 converged them, and any other method is a single point on those. This sort of step missed our check against measurements. Against 4 measured apparent activation energies, of silanes with silica's OH and of water with Al–CH₃, with zero-point terms added, r²SCAN+rVV10 was off by 0.27 eV on average (31% of their mean size), and too low in 2. On the same structures the error was 0.26 eV (30%) in HSE06-D3(BJ), 0.28 eV (33%) in rev-vdW-DF2, 0.48 eV (56%) in RPBE. Of 5 differences over 0.3 eV between those cases, r²SCAN+rVV10 had the right sign in 3, and was off by 0.45 eV (55%) on average. One reference was measured in supercritical CO₂, and one is our slope through two measured rates. No barrier of a metal precursor, or on a nitride, was checked. As a rough test of energies, one molecule's ligand exchanges in r²SCAN+rVV10 released this share of a whole cycle's measured heat, which includes the film's condensation: 72% for Al₂O₃. These checks, and any counts of repeated searches, are from calculations in our DFT code, another code. On our DFT code's structures for 81 cases, VASP's barriers and energies differed from that code's by a mean 0.016 eV in r²SCAN+rVV10 (1.4% of their mean size), by 0.009 eV or less in HSE06-D3(BJ) and RPBE (under 1%), and by 0.031 eV in rev-vdW-DF2 (3%). In the 38 quickest of 64 cases that were repeated whole, r²SCAN+rVV10's values differed by a median 0.013 eV (1%). But three of those searches ended with another path or site, and had values up to fourfold, or 1.5 eV, apart. RPBE has no dispersion term, so can put a state that dispersion binds, as it does a large adsorbed molecule, far too high. The methods' agreement is therefore also counted without it."}, {"for": ["hfac"], "about": "Plane-wave PAW DFT on slabs in VASP 6.6.1, with no zero-point terms. A learned potential proposed the structures, r²SCAN+rVV10 converged them, and any other method is a single point on those. This sort of step missed our check against measurements. Against 4 measured apparent activation energies, of silanes with silica's OH and of water with Al–CH₃, with zero-point terms added, r²SCAN+rVV10 was off by 0.27 eV on average (31% of their mean size), and too low in 2. On the same structures the error was 0.26 eV (30%) in HSE06-D3(BJ), 0.28 eV (33%) in rev-vdW-DF2, 0.48 eV (56%) in RPBE. Of 5 differences over 0.3 eV between those cases, r²SCAN+rVV10 had the right sign in 3, and was off by 0.45 eV (55%) on average. One reference was measured in supercritical CO₂, and one is our slope through two measured rates. No barrier of a metal precursor, or on a nitride, was checked. As a rough test of energies, one molecule's ligand exchanges in r²SCAN+rVV10 released this share of a whole cycle's measured heat, which includes the film's condensation: 72% for Al₂O₃. These checks, and any counts of repeated searches, are from calculations in our DFT code, another code. On our DFT code's structures for 81 cases, VASP's barriers and energies differed from that code's by a mean 0.016 eV in r²SCAN+rVV10 (1.4% of their mean size), by 0.009 eV or less in HSE06-D3(BJ) and RPBE (under 1%), and by 0.031 eV in rev-vdW-DF2 (3%). In the 38 quickest of 64 cases that were repeated whole, r²SCAN+rVV10's values differed by a median 0.013 eV (1%). But three of those searches ended with another path or site, and had values up to fourfold, or 1.5 eV, apart. RPBE has no dispersion term, so can put a state that dispersion binds, as it does a large adsorbed molecule, far too high. The methods' agreement is therefore also counted without it. A value “on a cluster” is a hybrid's on the slab, corrected to the named method on a cluster that is cut from it, and so isn't independent of that hybrid's."}], "members": [{"member": "acac", "r²SCAN+rVV10": 1.11, "HSE06-D3(BJ)": 1.08, "rev-vdW-DF2": 1.09, "RPBE": 1.21}, {"member": "hfac", "r²SCAN+rVV10": 0.92, "HSE06-D3(BJ)": 0.92, "rev-vdW-DF2": 0.97, "RPBE": 0.92, "ωB97M-V on a cluster": 0.9}], "agreement": {"margin": 0.03, "all methods but RPBE and ωB97M-V on a cluster": {"on_each_member's_sign": {"agree": 2, "disagree": 0}, "on_each_pair's_order": {"agree": 1, "disagree": 0}}, "all methods": {"on_each_member's_sign": {"agree": 2, "disagree": 0}, "on_each_pair's_order": {"agree": 1, "disagree": 0}}, "HSE06-D3(BJ) against r²SCAN+rVV10": {"on_each_member's_sign": {"agree": 2, "disagree": 0}, "on_each_pair's_order": {"agree": 1, "disagree": 0}, "mean_difference": -0.015, "mean_absolute_difference_as_percent_of_the_mean_size": 1.5, "mean_absolute_difference_in_changes_between_members_as_percent_of_their_mean_size": 15.8}, "rev-vdW-DF2 against r²SCAN+rVV10": {"on_each_member's_sign": {"agree": 2, "disagree": 0}, "on_each_pair's_order": {"agree": 1, "disagree": 0}, "mean_difference": 0.015, "mean_absolute_difference_as_percent_of_the_mean_size": 3.4, "mean_absolute_difference_in_changes_between_members_as_percent_of_their_mean_size": 36.8}, "RPBE against r²SCAN+rVV10": {"on_each_member's_sign": {"agree": 2, "disagree": 0}, "on_each_pair's_order": {"agree": 1, "disagree": 0}, "mean_difference": 0.05, "mean_absolute_difference_as_percent_of_the_mean_size": 4.9, "mean_absolute_difference_in_changes_between_members_as_percent_of_their_mean_size": 52.6}}}, {"quantity": "the largest rise on the whole way from the reactants to the products, any desorption included, in eV", "methods_and_checks": [{"for": ["acac"], "about": "Plane-wave PAW DFT on slabs in VASP 6.6.1, with no zero-point terms. A learned potential proposed the structures, r²SCAN+rVV10 converged them, and any other method is a single point on those. This sort of step missed our check against measurements. Against 4 measured apparent activation energies, of silanes with silica's OH and of water with Al–CH₃, with zero-point terms added, r²SCAN+rVV10 was off by 0.27 eV on average (31% of their mean size), and too low in 2. On the same structures the error was 0.26 eV (30%) in HSE06-D3(BJ), 0.28 eV (33%) in rev-vdW-DF2, 0.48 eV (56%) in RPBE. Of 5 differences over 0.3 eV between those cases, r²SCAN+rVV10 had the right sign in 3, and was off by 0.45 eV (55%) on average. One reference was measured in supercritical CO₂, and one is our slope through two measured rates. No barrier of a metal precursor, or on a nitride, was checked. As a rough test of energies, one molecule's ligand exchanges in r²SCAN+rVV10 released this share of a whole cycle's measured heat, which includes the film's condensation: 72% for Al₂O₃. These checks, and any counts of repeated searches, are from calculations in our DFT code, another code. On our DFT code's structures for 81 cases, VASP's barriers and energies differed from that code's by a mean 0.016 eV in r²SCAN+rVV10 (1.4% of their mean size), by 0.009 eV or less in HSE06-D3(BJ) and RPBE (under 1%), and by 0.031 eV in rev-vdW-DF2 (3%). In the 38 quickest of 64 cases that were repeated whole, r²SCAN+rVV10's values differed by a median 0.013 eV (1%). But three of those searches ended with another path or site, and had values up to fourfold, or 1.5 eV, apart. RPBE has no dispersion term, so can put a state that dispersion binds, as it does a large adsorbed molecule, far too high. The methods' agreement is therefore also counted without it."}, {"for": ["hfac"], "about": "Plane-wave PAW DFT on slabs in VASP 6.6.1, with no zero-point terms. A learned potential proposed the structures, r²SCAN+rVV10 converged them, and any other method is a single point on those. This sort of step missed our check against measurements. Against 4 measured apparent activation energies, of silanes with silica's OH and of water with Al–CH₃, with zero-point terms added, r²SCAN+rVV10 was off by 0.27 eV on average (31% of their mean size), and too low in 2. On the same structures the error was 0.26 eV (30%) in HSE06-D3(BJ), 0.28 eV (33%) in rev-vdW-DF2, 0.48 eV (56%) in RPBE. Of 5 differences over 0.3 eV between those cases, r²SCAN+rVV10 had the right sign in 3, and was off by 0.45 eV (55%) on average. One reference was measured in supercritical CO₂, and one is our slope through two measured rates. No barrier of a metal precursor, or on a nitride, was checked. As a rough test of energies, one molecule's ligand exchanges in r²SCAN+rVV10 released this share of a whole cycle's measured heat, which includes the film's condensation: 72% for Al₂O₃. These checks, and any counts of repeated searches, are from calculations in our DFT code, another code. On our DFT code's structures for 81 cases, VASP's barriers and energies differed from that code's by a mean 0.016 eV in r²SCAN+rVV10 (1.4% of their mean size), by 0.009 eV or less in HSE06-D3(BJ) and RPBE (under 1%), and by 0.031 eV in rev-vdW-DF2 (3%). In the 38 quickest of 64 cases that were repeated whole, r²SCAN+rVV10's values differed by a median 0.013 eV (1%). But three of those searches ended with another path or site, and had values up to fourfold, or 1.5 eV, apart. RPBE has no dispersion term, so can put a state that dispersion binds, as it does a large adsorbed molecule, far too high. The methods' agreement is therefore also counted without it. A value “on a cluster” is a hybrid's on the slab, corrected to the named method on a cluster that is cut from it, and so isn't independent of that hybrid's."}], "members": [{"member": "acac", "r²SCAN+rVV10": 1.3, "HSE06-D3(BJ)": 1.14, "rev-vdW-DF2": 1.22, "RPBE": 1.28}, {"member": "hfac", "r²SCAN+rVV10": 1.36, "HSE06-D3(BJ)": 1.11, "rev-vdW-DF2": 1.3, "RPBE": 0.95, "ωB97M-V on a cluster": 1.1}], "agreement": {"margin": 0.03, "all methods but RPBE and ωB97M-V on a cluster": {"on_each_member's_sign": {"agree": 2, "disagree": 0}, "on_each_pair's_order": {"agree": 0, "disagree": 0, "too_close_to_tell": 1}}, "all methods": {"on_each_member's_sign": {"agree": 2, "disagree": 0}, "on_each_pair's_order": {"agree": 0, "disagree": 1}}, "HSE06-D3(BJ) against r²SCAN+rVV10": {"on_each_member's_sign": {"agree": 2, "disagree": 0}, "on_each_pair's_order": {"agree": 0, "disagree": 0, "too_close_to_tell": 1}, "mean_difference": -0.205, "mean_absolute_difference_as_percent_of_the_mean_size": 15.4, "mean_absolute_difference_in_changes_between_members_as_percent_of_their_mean_size": 150.0}, "rev-vdW-DF2 against r²SCAN+rVV10": {"on_each_member's_sign": {"agree": 2, "disagree": 0}, "on_each_pair's_order": {"agree": 1, "disagree": 0}, "mean_difference": -0.07, "mean_absolute_difference_as_percent_of_the_mean_size": 5.3, "mean_absolute_difference_in_changes_between_members_as_percent_of_their_mean_size": 33.3}, "RPBE against r²SCAN+rVV10": {"on_each_member's_sign": {"agree": 2, "disagree": 0}, "on_each_pair's_order": {"agree": 0, "disagree": 1}, "mean_difference": -0.215, "mean_absolute_difference_as_percent_of_the_mean_size": 16.2, "mean_absolute_difference_in_changes_between_members_as_percent_of_their_mean_size": 650.0}}}, {"quantity": "the saddle's energy from the gas, in eV", "methods_and_checks": [{"for": ["acac"], "about": "Plane-wave PAW DFT on slabs in VASP 6.6.1, with no zero-point terms. A learned potential proposed the structures, r²SCAN+rVV10 converged them, and any other method is a single point on those. This sort of step missed our check against measurements. Against 4 measured apparent activation energies, of silanes with silica's OH and of water with Al–CH₃, with zero-point terms added, r²SCAN+rVV10 was off by 0.27 eV on average (31% of their mean size), and too low in 2. On the same structures the error was 0.26 eV (30%) in HSE06-D3(BJ), 0.28 eV (33%) in rev-vdW-DF2, 0.48 eV (56%) in RPBE. Of 5 differences over 0.3 eV between those cases, r²SCAN+rVV10 had the right sign in 3, and was off by 0.45 eV (55%) on average. One reference was measured in supercritical CO₂, and one is our slope through two measured rates. No barrier of a metal precursor, or on a nitride, was checked. As a rough test of energies, one molecule's ligand exchanges in r²SCAN+rVV10 released this share of a whole cycle's measured heat, which includes the film's condensation: 72% for Al₂O₃. These checks, and any counts of repeated searches, are from calculations in our DFT code, another code. On our DFT code's structures for 81 cases, VASP's barriers and energies differed from that code's by a mean 0.016 eV in r²SCAN+rVV10 (1.4% of their mean size), by 0.009 eV or less in HSE06-D3(BJ) and RPBE (under 1%), and by 0.031 eV in rev-vdW-DF2 (3%). In the 38 quickest of 64 cases that were repeated whole, r²SCAN+rVV10's values differed by a median 0.013 eV (1%). But three of those searches ended with another path or site, and had values up to fourfold, or 1.5 eV, apart. RPBE has no dispersion term, so can put a state that dispersion binds, as it does a large adsorbed molecule, far too high. The methods' agreement is therefore also counted without it."}, {"for": ["hfac"], "about": "Plane-wave PAW DFT on slabs in VASP 6.6.1, with no zero-point terms. A learned potential proposed the structures, r²SCAN+rVV10 converged them, and any other method is a single point on those. This sort of step missed our check against measurements. Against 4 measured apparent activation energies, of silanes with silica's OH and of water with Al–CH₃, with zero-point terms added, r²SCAN+rVV10 was off by 0.27 eV on average (31% of their mean size), and too low in 2. On the same structures the error was 0.26 eV (30%) in HSE06-D3(BJ), 0.28 eV (33%) in rev-vdW-DF2, 0.48 eV (56%) in RPBE. Of 5 differences over 0.3 eV between those cases, r²SCAN+rVV10 had the right sign in 3, and was off by 0.45 eV (55%) on average. One reference was measured in supercritical CO₂, and one is our slope through two measured rates. No barrier of a metal precursor, or on a nitride, was checked. As a rough test of energies, one molecule's ligand exchanges in r²SCAN+rVV10 released this share of a whole cycle's measured heat, which includes the film's condensation: 72% for Al₂O₃. These checks, and any counts of repeated searches, are from calculations in our DFT code, another code. On our DFT code's structures for 81 cases, VASP's barriers and energies differed from that code's by a mean 0.016 eV in r²SCAN+rVV10 (1.4% of their mean size), by 0.009 eV or less in HSE06-D3(BJ) and RPBE (under 1%), and by 0.031 eV in rev-vdW-DF2 (3%). In the 38 quickest of 64 cases that were repeated whole, r²SCAN+rVV10's values differed by a median 0.013 eV (1%). But three of those searches ended with another path or site, and had values up to fourfold, or 1.5 eV, apart. RPBE has no dispersion term, so can put a state that dispersion binds, as it does a large adsorbed molecule, far too high. The methods' agreement is therefore also counted without it. A value “on a cluster” is a hybrid's on the slab, corrected to the named method on a cluster that is cut from it, and so isn't independent of that hybrid's."}], "members": [{"member": "acac", "r²SCAN+rVV10": 1.02, "HSE06-D3(BJ)": 0.99, "rev-vdW-DF2": 1.01, "RPBE": 1.28}, {"member": "hfac", "r²SCAN+rVV10": 0.8, "HSE06-D3(BJ)": 0.8, "rev-vdW-DF2": 0.86, "RPBE": 0.95, "ωB97M-V on a cluster": 0.78}], "agreement": {"margin": 0.03, "all methods but RPBE and ωB97M-V on a cluster": {"on_each_member's_sign": {"agree": 2, "disagree": 0}, "on_each_pair's_order": {"agree": 1, "disagree": 0}}, "all methods": {"on_each_member's_sign": {"agree": 2, "disagree": 0}, "on_each_pair's_order": {"agree": 1, "disagree": 0}}, "HSE06-D3(BJ) against r²SCAN+rVV10": {"on_each_member's_sign": {"agree": 2, "disagree": 0}, "on_each_pair's_order": {"agree": 1, "disagree": 0}, "mean_difference": -0.015, "mean_absolute_difference_as_percent_of_the_mean_size": 1.6, "mean_absolute_difference_in_changes_between_members_as_percent_of_their_mean_size": 13.6}, "rev-vdW-DF2 against r²SCAN+rVV10": {"on_each_member's_sign": {"agree": 2, "disagree": 0}, "on_each_pair's_order": {"agree": 1, "disagree": 0}, "mean_difference": 0.025, "mean_absolute_difference_as_percent_of_the_mean_size": 3.8, "mean_absolute_difference_in_changes_between_members_as_percent_of_their_mean_size": 31.8}, "RPBE against r²SCAN+rVV10": {"on_each_member's_sign": {"agree": 2, "disagree": 0}, "on_each_pair's_order": {"agree": 1, "disagree": 0}, "mean_difference": 0.205, "mean_absolute_difference_as_percent_of_the_mean_size": 22.5, "mean_absolute_difference_in_changes_between_members_as_percent_of_their_mean_size": 50.0}}}, {"quantity": "the adsorption energy, in eV"}, {"quantity": "the reaction energy, in eV", "methods_and_checks": [{"for": ["acac"], "about": "Plane-wave PAW DFT on slabs in VASP 6.6.1, with no zero-point terms. A learned potential proposed the structures, r²SCAN+rVV10 converged them, and any other method is a single point on those. This sort of step missed our check against measurements. Against 4 measured apparent activation energies, of silanes with silica's OH and of water with Al–CH₃, with zero-point terms added, r²SCAN+rVV10 was off by 0.27 eV on average (31% of their mean size), and too low in 2. On the same structures the error was 0.26 eV (30%) in HSE06-D3(BJ), 0.28 eV (33%) in rev-vdW-DF2, 0.48 eV (56%) in RPBE. Of 5 differences over 0.3 eV between those cases, r²SCAN+rVV10 had the right sign in 3, and was off by 0.45 eV (55%) on average. One reference was measured in supercritical CO₂, and one is our slope through two measured rates. No barrier of a metal precursor, or on a nitride, was checked. As a rough test of energies, one molecule's ligand exchanges in r²SCAN+rVV10 released this share of a whole cycle's measured heat, which includes the film's condensation: 72% for Al₂O₃. These checks, and any counts of repeated searches, are from calculations in our DFT code, another code. On our DFT code's structures for 81 cases, VASP's barriers and energies differed from that code's by a mean 0.016 eV in r²SCAN+rVV10 (1.4% of their mean size), by 0.009 eV or less in HSE06-D3(BJ) and RPBE (under 1%), and by 0.031 eV in rev-vdW-DF2 (3%). In the 38 quickest of 64 cases that were repeated whole, r²SCAN+rVV10's values differed by a median 0.013 eV (1%). But three of those searches ended with another path or site, and had values up to fourfold, or 1.5 eV, apart. RPBE has no dispersion term, so can put a state that dispersion binds, as it does a large adsorbed molecule, far too high. The methods' agreement is therefore also counted without it."}, {"for": ["hfac"], "about": "Plane-wave PAW DFT on slabs in VASP 6.6.1, with no zero-point terms. A learned potential proposed the structures, r²SCAN+rVV10 converged them, and any other method is a single point on those. This sort of step missed our check against measurements. Against 4 measured apparent activation energies, of silanes with silica's OH and of water with Al–CH₃, with zero-point terms added, r²SCAN+rVV10 was off by 0.27 eV on average (31% of their mean size), and too low in 2. On the same structures the error was 0.26 eV (30%) in HSE06-D3(BJ), 0.28 eV (33%) in rev-vdW-DF2, 0.48 eV (56%) in RPBE. Of 5 differences over 0.3 eV between those cases, r²SCAN+rVV10 had the right sign in 3, and was off by 0.45 eV (55%) on average. One reference was measured in supercritical CO₂, and one is our slope through two measured rates. No barrier of a metal precursor, or on a nitride, was checked. As a rough test of energies, one molecule's ligand exchanges in r²SCAN+rVV10 released this share of a whole cycle's measured heat, which includes the film's condensation: 72% for Al₂O₃. These checks, and any counts of repeated searches, are from calculations in our DFT code, another code. On our DFT code's structures for 81 cases, VASP's barriers and energies differed from that code's by a mean 0.016 eV in r²SCAN+rVV10 (1.4% of their mean size), by 0.009 eV or less in HSE06-D3(BJ) and RPBE (under 1%), and by 0.031 eV in rev-vdW-DF2 (3%). In the 38 quickest of 64 cases that were repeated whole, r²SCAN+rVV10's values differed by a median 0.013 eV (1%). But three of those searches ended with another path or site, and had values up to fourfold, or 1.5 eV, apart. RPBE has no dispersion term, so can put a state that dispersion binds, as it does a large adsorbed molecule, far too high. The methods' agreement is therefore also counted without it. A value “on a cluster” is a hybrid's on the slab, corrected to the named method on a cluster that is cut from it, and so isn't independent of that hybrid's."}], "members": [{"member": "acac", "r²SCAN+rVV10": 1.21, "HSE06-D3(BJ)": 1.05, "rev-vdW-DF2": 1.14, "RPBE": 0.52}, {"member": "hfac", "r²SCAN+rVV10": 1.25, "HSE06-D3(BJ)": 0.99, "rev-vdW-DF2": 1.19, "RPBE": 0.67, "ωB97M-V on a cluster": 0.98}], "agreement": {"margin": 0.03, "all methods but RPBE and ωB97M-V on a cluster": {"on_each_member's_sign": {"agree": 2, "disagree": 0}, "on_each_pair's_order": {"agree": 0, "disagree": 1}}, "all methods": {"on_each_member's_sign": {"agree": 2, "disagree": 0}, "on_each_pair's_order": {"agree": 0, "disagree": 1}}, "HSE06-D3(BJ) against r²SCAN+rVV10": {"on_each_member's_sign": {"agree": 2, "disagree": 0}, "on_each_pair's_order": {"agree": 0, "disagree": 1}, "mean_difference": -0.21, "mean_absolute_difference_as_percent_of_the_mean_size": 17.1, "mean_absolute_difference_in_changes_between_members_as_percent_of_their_mean_size": 250.0}, "rev-vdW-DF2 against r²SCAN+rVV10": {"on_each_member's_sign": {"agree": 2, "disagree": 0}, "on_each_pair's_order": {"agree": 1, "disagree": 0}, "mean_difference": -0.065, "mean_absolute_difference_as_percent_of_the_mean_size": 5.3, "mean_absolute_difference_in_changes_between_members_as_percent_of_their_mean_size": 25.0}, "RPBE against r²SCAN+rVV10": {"on_each_member's_sign": {"agree": 2, "disagree": 0}, "on_each_pair's_order": {"agree": 1, "disagree": 0}, "mean_difference": -0.635, "mean_absolute_difference_as_percent_of_the_mean_size": 51.6, "mean_absolute_difference_in_changes_between_members_as_percent_of_their_mean_size": 275.0}}}]}